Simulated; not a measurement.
{"formula": "BaPa2F11", "space_group": "Ibam", "property": "electric field gradients and quadrupole couplings", "method": {"name": "r²SCAN", "program": "dft", "known_error": "In our tests on 74 crystals, none a known magnet or with a U, 83 quadrupole couplings lay typically 10% from the measured ones, but small ones can be far off, and in four salts with nearly degenerate d orbitals Fe's Mössbauer splittings were mostly 1.6 to 3 times too large."}, "notes": ["The gradients are for atoms at rest. Vzz is the tensor's principal value of largest size. A coupling is the size of eQVzz/h, for the isotope's tabulated quadrupole moment Q (Stone, IAEA, INDC(NDS)-0833, 2021). A site's number counts its element's sites in the structure's order.", "Spin–orbit coupling is left out, which can move the gradients at and beside Pa. In our tests it moved some heavy elements' by next to nothing, and Bi's in Bi₂Se₃ by over half.", "The gradients are those of the magnetic state, whose order, uneven filling of the orbitals or slight distortion can give a site a gradient or an asymmetry that the structure's symmetry forbids. Where it makes a site's atoms differ, the largest is given. An NQR line leaves out the hyperfine field of that order, which would split it.", "The remaining notes are on the crystal's structure and ground state.", "Few compounds of Pa have been made, so a missing competing phase is likelier than usual.", "A partly filled 5f shell has several states in r²SCAN, and a calculation can end in one that is up to 0.1 eV per atom above the lowest, with another gap and another ranking of the magnetic orders.", "r²SCAN can give a metal moments that are too large, or that the real one lacks, and can choose the wrong order."], "caution": "Some of these results are doubtful; see the notes after them.", "structure": {"cell": {"a": 8.557, "b": 10.814, "c": 12.221}, "sites": [["Ba", "4a", 0, 0, 0.25], ["Pa", "8j", 0.1422, 0.3194, 0], ["F", "4d", 0.5, 0, 0], ["F", "8j", 0.1331, 0.7159, 0], ["F", "16k", 0.0942, 0.1918, 0.1297], ["F", "16k", 0.2395, 0.0766, 0.3761]], "relaxed_in": "r²SCAN", "starting_structure": "a calculated one from the Alexandria database"}, "values": {"sites": {"Ba": {"Vzz_1e21_V_per_m2": 3.39, "asymmetry": 0.95, "Vzz_axis": "along c", "isotope": "137Ba", "quadrupole_coupling_size_MHz": 19.3, "highest_NQR_line_MHz": 11.0}, "Pa": {"Vzz_1e21_V_per_m2": null}, "F1": {"Vzz_1e21_V_per_m2": 6.6, "asymmetry": 0.44}, "F2": {"Vzz_1e21_V_per_m2": 6.32, "asymmetry": 0.04}, "F3": {"Vzz_1e21_V_per_m2": 3.75, "asymmetry": 0.35}, "F4": {"Vzz_1e21_V_per_m2": 3.51, "asymmetry": 0.31}}}, "ground_state": {"method": "r²SCAN", "program": "dft", "energy_above_hull_meV_per_atom": 24, "magnetic_order": "ferromagnetic", "kind_of_order_is_decided_in_this_method": false}, "notes_on_the_results": {"notes": ["In 10²¹ V/m², Vzz comes out as −24.9 (asymmetry 0.68) at Pa. That isn't given as a value, since the f shell may be partly filled, and this calculation can't be relied on for which of its orbitals are filled.", "At F1, F2, F3 and F4, a coarser mesh of k-points may change the gradient by up to a quarter, or by 0.04 × 10²¹ V/m² where it is small.", "Where the asymmetry is near 1, Vzz's sign and axis say little.", "The remaining notes are on the crystal's structure and ground state.", "The ground state's moments on protactinium are the spins alone, without the orbital moments that spin–orbit coupling brings. The real moments on protactinium, and their order, may be quite different, or they may vanish.", "The magnetic order is undecided, since the lowest states are too close to rank with confidence.", "The ground state's Fermi level lies less than 0.1 eV above a gap of about 4.9 eV, with 2 electrons between them for every 28 atoms, and less than 0.1 eV below a gap of about 0.7 eV, with 2 holes between them for every 28 atoms. r²SCAN puts the filled 5f levels of protactinium too high and the empty ones too low, which can close a gap, and then makes its magnetic order unreliable. Such salts are usually insulators, so the real crystal may well have a gap."]}, "run_times": {"this_property": ["r²SCAN single point with electric field gradients, 2 runs (28 atoms, spin-polarised): 1.7 min (96 k-points) and 2.1 min (192 k-points) on 16 vCPUs (Intel Xeon)."]}}